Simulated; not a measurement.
{"formula": "WNi2Ir", "space_group": "I-4m2", "property": "electric field gradients and quadrupole couplings", "method": {"name": "r²SCAN", "program": "our DFT code", "known_error": "These runs use's own PAW data, which differ from the ground state's."}, "notes": ["The gradients are for atoms at rest. Vzz is the tensor's principal value of largest size. A coupling is the size of eQVzz/h, for the isotope's tabulated quadrupole moment Q (Stone, IAEA, INDC(NDS)-0833, 2021). A site's number counts its element's sites in the structure's order.", "Spin–orbit coupling is left out, which can move the gradients at and beside W and Ir. In our tests it moved some heavy elements' by next to nothing, and Bi's in Bi₂Se₃ by over half.", "We haven't compared a gradient at W with measurement, so the known error doesn't cover it."], "caution": "Some of these results are doubtful; see the notes after them.", "values": {"sites": {"W": {"Vzz_1e21_V_per_m2": -6.05, "asymmetry": 0.0}, "Ni1": {"Vzz_1e21_V_per_m2": -3.15, "asymmetry": 0.0, "isotope": "61Ni", "quadrupole_coupling_size_MHz": 12.3, "highest_NQR_line_MHz": 6.17}, "Ni2": {"Vzz_1e21_V_per_m2": -1.41, "asymmetry": 0.0, "isotope": "61Ni", "quadrupole_coupling_size_MHz": 5.51, "highest_NQR_line_MHz": 2.76}, "Ir": {"Vzz_1e21_V_per_m2": -7.8, "asymmetry": 0.0, "Vzz_axis": "along c", "isotope": "191Ir", "quadrupole_coupling_size_MHz": 154, "highest_NQR_line_MHz": 76.9}}}, "structure": {"cell": {"a": 3.683, "c": 7.48}, "sites": [["W", "2a", 0, 0, 0], ["Ni", "2b", 0, 0, 0.5], ["Ni", "2c", 0, 0.5, 0.25], ["Ir", "2d", 0, 0.5, 0.75]], "relaxed_in": "r²SCAN", "starting_structure": "a calculated one from the Alexandria database"}, "ground_state": {"method": "r²SCAN", "program": "our DFT code", "energy_above_hull_meV_per_atom": 29, "magnetic_order": "none"}, "notes_on_the_results": {"notes": ["By Löwdin's projections in our DFT code, Ir's d orbitals hold 7.95 electrons, and dxy + dx²−y² − (dxz + dyz)/2 − dz² is +0.06, with z along the axis of Vzz. These counts move charge from anions to cations, so they compare only between sites with like neighbours, and to about 0.03 electron. A positive imbalance makes Vzz more positive, but uneven p orbitals, which aren't counted, often outweigh it.", "The gradient at Ir is less sure than the known error says.", "The gradient at Ni1 and Ni2 is less sure than the known error says. In our repeats of gradients over 0.3 × 10²¹ V/m² that passed our other checks, our DFT code's and VASP's sizes differed by over a quarter at 17 of 48 sites of Ni, against 4% of the sites of most other elements.", "At W, Ni1 and Ni2, a coarser mesh of k-points may change the gradient by up to a quarter, or by 0.04 × 10²¹ V/m² where it is small.", "The remaining notes are on the crystal's structure and ground state.", "The crystal lies 29 meV per atom above another structure of this formula, one from our own calculations in space group Pmn2_1."]}, "run_times": {"this_property": ["Our DFT code, r²SCAN single point with electric field gradients (4 atoms, 21,296 k-points): 4.3 min on 4 vCPUs (Intel Xeon).", "Our DFT code, r²SCAN single point with electric field gradients on a coarser k-mesh as a check (4 atoms, 7,776 k-points): 74 s on 4 vCPUs (Intel Xeon).", "Our DFT code, r²SCAN single point (4 atoms, 3,888 k-points): 29 s on 4 vCPUs (AMD EPYC).", "Together these used 24 vCPU-minutes."]}}